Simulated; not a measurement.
{"formula": "CdGa2S4", "space_group": "I-4", "property": "the band gap in LAK, TASK, mTASK or HLE17, semilocal stand-ins for a hybrid", "method": {"name": "a meta-GGA made for gaps, starting from the crystal as relaxed in r²SCAN", "program": "VASP 6.6.1", "settings": {"functional": "TASK"}, "run_in": "TASK", "in_general": "Each meta-GGA is self-consistent on the ground state's structure and magnetic order, without spin–orbit coupling. In our tests against measured gaps, mean errors for s–p semiconductors and wide-gap insulators were: TASK +0.1 and −0.5 eV, mTASK +0.4 and +0.5, LAK −0.2 and −2.4, HLE17 −0.3 and −1.7, and r²SCAN −0.6 and −2.5. All were low for oxides with empty d shells, and TASK averaged −0.7 in oxides and fluorides. VASP gives the levels, and our own scripts find the band edges. Any check in GPAW calls Libxc through a wrapper of our own for LAK and HLE17, and makes some of its PAW files afresh."}, "structure": {"cell": {"a": 5.6, "c": 10.198}, "sites": [["Cd", "2a", 0, 0, 0], ["Ga", "2b", 0, 0, 0.5], ["Ga", "2c", 0, 0.5, 0.25], ["S", "8g", 0.2332, 0.2271, 0.6354]], "relaxed_in": "r²SCAN", "starting_structure": "a measured one from the Crystallography Open Database"}, "values": {"band_gap_in_TASK_in_eV": 3.7, "excess_of_the_least_direct_gap_over_the_band_gap_in_TASK_in_eV": 0}, "notes_on_the_results": {"notes": ["Band gap in TASK, by VASP, on the structure that r²SCAN gave: 3.70 eV, direct, at Γ.", "Band gap in r²SCAN itself, by our DFT code in the ground state: 2.73 eV, direct, at Γ."]}, "run_times": {"this_calculation": ["VASP, TASK ground state and band-edge search (7 atoms, 4×4×4 k-mesh): 88 s on 16 vCPUs (Intel Xeon)."]}}